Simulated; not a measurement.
{"film": "amorphous In–Ga–Zn oxide (In:Ga:Zn = 2:2:1)", "defect": "one added H", "method": "Plane-wave PAW DFT in VASP 6.6.1, with the potentials In_d, Ga_d_GW, Zn, O and H, at 450 eV, in a periodic amorphous cell of about 72 metal atoms, made self-consistent at the one k-point (¼, ¼, ¼). Each run begins with a rough one in PBEsol, which in a charged cell gives a BRMIX warning, as it starts from neutral atoms. Every run is a single point at a structure that r²SCAN relaxed in our DFT code, in a cell that a learned potential had quenched. A defect's structure is a minimum from a search about one site. It needn't be the lowest there, nor its charge the stable one. The cell has one defect for about 100 O, and a uniform background cancels any charge. Its O are matched to the perfect film's by the least movement, which also names any vacant site, and a distance from the defect is from the nearest of that site and its H. r²SCAN and LAK are meta-GGAs, and HSE06 is a screened hybrid. A quadrupole coupling, as NMR sees it, is C_Q = eQV_zz/h, where V_zz is the largest principal value in size of the electric field gradient at the nucleus, with the atoms at rest and no spin. η is that tensor's asymmetry, from 0 to 1, and near 1 the sign of C_Q means little. Q is 2.85783 for ²H, −25.58 for ¹⁷O, 772 for ¹¹⁵In, 107 for ⁷¹Ga and 122 for ⁶⁷Zn, in mb (Pyykkö, Mol. Phys. 116, 1328, 2018), the last good to 8%. The cores are frozen, so their polarisation is left out. The atoms described are any H, any hydroxyl's O, the nearest metal to any H on metal and, where electrons are trapped, the nearby metal or pair of metals whose spheres gain most s electrons in r²SCAN. Beside an H, those must also match the metals that hold the electrons in our DFT code. If that leaves no O or no metal, the most changed one is added, which is that within 4 Å whose 1s level the defect moves most, up or down. In, Ga and Zn count as bonded to O within 2.65, 2.35 and 2.5 Å, and to H within 2.45, 2.2 and 2.25, and H to O within 1.3.", "film's_making": "The film is modelled by 8 cubic, periodic and stoichiometric cells of 168 atoms, with no surface and no hydrogen of their own. A learned potential cooled each from a melt, at 10 K/ps from 1,900 to 700 K, at no pressure. r²SCAN relaxed the cells to zero pressure, though a cube keeps a shear stress of about 1 GPa, and aged them: it put a vacancy (neutral, and +2) or a proton at each O, or a hydride beside each metal atom, relaxed, undid that and relaxed again, and kept any form that was over 0.04 eV lower with no O–O or metal–metal bond. A wider search can still find lower ones. A sputtered or ALD film isn't made so, and its structure may differ.", "known_errors": "Against PySCF's r²SCAN with all electrons in 11 small molecules, the gradients at In, Ga and Zn were on average 10 to 12% too small with the usual potentials, and 2 to 4% with semicore ones, which free the next s and p shells. With either they were about 4% too small at O, and 3% too large at H. In four cells of amorphous InGaZnO₄, semicore potentials raised In's by 10%, Ga's by 9% and Zn's by 4%. No value here is corrected for that. In five defects' cells with the usual potentials, a cutoff of 600 eV or four k-points moved an element's in r²SCAN by under 1% on average. No larger cell was tried, and no second code has repeated a film.", "lab_check": "Against seven measured couplings of Zn, Ga and O in crystalline oxides and hydroxides, r²SCAN's median miss was 20%, which misses our bar of 15%, LAK's 20% and HSE06's 18%. r²SCAN's were 20 to 26% too small at three Ga, 43% at the one Zn, and up to 17% too large at three O. With semicore potentials, which we tried afterwards, its median miss was 18%. We found none at In or H, or in a film.", "series": "Quadrupole couplings: added H atoms in amorphous In–Ga–Zn oxide (In:Ga:Zn = 2:2:1)", "cell": {"name": "cell 2, site 91", "atoms_with_no_defect": "In28 Ga28 Zn14 O98", "side_Å": 12.9, "film's_density_g/cm³": 5.88}, "charge": "−1", "hydrogen_is": "a hydroxyl", "atoms_within_4_Å_of_the_defect_or_described_below,_by_their_numbers_in_this_cell,_xyz_in_Å": "H 168: 0.00 0.00 0.00; O 103: -0.45 -0.54 0.70; O 102: 0.85 1.51 -0.56; Zn 68: -2.41 -0.14 0.94; In 20: 0.40 0.36 2.60; In 16: -0.52 -2.73 0.15; O 76: -2.34 1.73 0.21; In 13: -0.67 2.85 0.44; O 70: 2.42 -0.31 1.71; O 91: 0.62 2.35 2.01; Ga 34: 1.52 -2.34 -1.60; In 6: 2.44 2.00 0.87; O 95: -1.93 -2.40 -1.49; O 73: -1.79 0.18 2.96; Ga 30: 1.22 2.78 -1.84; O 92: -0.74 -0.01 -3.65; O 82: -1.98 -2.65 1.77; O 96: 1.42 -3.36 1.08; Zn 69: -2.30 -0.99 -2.87; O 134: 0.60 -1.62 3.55", "about_this_form": ["Its H is bonded as at charge +1, and metals nearby trap the two further electrons. Except in Ga-rich films with no In, such forms nearly always lie over their site's form at +1 in HSE06, even with the Fermi level at the conduction edge.", "The film doesn't go back once this defect is undone, so its changes include a lasting rearrangement."], "nuclei": [{"nucleus": "²H of atom 168", "is": "a hydroxyl's H", "neighbours_(and_how_many_O_each_metal_has)": "nearest O at 0.989 and 1.82 Å; its O has Zn at 2.01 Å (4 O), In at 2.25 Å (5 O), In at 2.27 Å (6 O)", "C_Q_MHz": {"r²SCAN": 0.225, "LAK": 0.223, "HSE06": 0.226}, "η": {"r²SCAN": 0.02, "LAK": 0.03, "HSE06": 0.02}}, {"nucleus": "¹⁷O of atom 103", "is": "a hydroxyl's O", "neighbours_(and_how_many_O_each_metal_has)": "Zn at 2.01 Å (4 O), In at 2.25 Å (5 O), In at 2.27 Å (6 O); H at 0.989 Å", "from_the_defect_Å": 0.99, "in_the_perfect_film": "Ga at 1.86 Å (4 O), Zn at 2.08 Å (4 O), In at 2.14 Å (5 O)", "moved_from_there_Å": 0.48, "in_the_perfect_film_in_r²SCAN": {"C_Q_MHz": 4.63, "η": 0.89}, "C_Q_MHz": {"r²SCAN": -4.73, "LAK": -4.99, "HSE06": -4.79}, "η": {"r²SCAN": 0.37, "LAK": 0.33, "HSE06": 0.41}}, {"nucleus": "⁷¹Ga of atom 34", "is": "a metal with a share of the trapped electrons", "neighbours": "O at 1.92, 1.95 and 2.05 Å; nearest metal In at 2.72 Å", "from_the_defect_Å": 3.22, "in_the_perfect_film": "O at 1.83, 1.86, 1.91 and 1.93 Å; nearest metal In at 3.05 Å", "moved_from_there_Å": 2.27, "s_electrons_gained_in_r²SCAN": 0.2, "in_the_perfect_film_in_r²SCAN": {"C_Q_MHz": 16.9, "η": 0.49}, "C_Q_MHz": {"r²SCAN": -33.5, "LAK": -35.3, "HSE06": -34.9}, "η": {"r²SCAN": 0.37, "LAK": 0.36, "HSE06": 0.37}}], "other_atoms_within_4_Å": {"columns": "the atom (and its neighbours), its distance from the defect in Å, C_Q in MHz in the perfect film in r²SCAN, the same here in r²SCAN, LAK and HSE06, and η here in r²SCAN", "rows": ["O 102 (In2Ga, was InGa2) 1.82 -4.73 -1.96 -1.80 -2.01 0.56", "Zn 68 (4 O) 2.59 -19.5 -27.2 -27.6 -28.6 0.65", "In 20 (6 O, was 5 O) 2.66 -218 -160 -158 -167 0.82", "In 16 (5 O) 2.78 -161 154 158 167 0.54", "O 76 (In2Zn) 2.92 5.26 5.24 4.85 5.48 0.24", "In 13 (5 O, was 4 O) 2.96 241 -152 -151 -161 0.63", "O 70 (In4, was In4Ga) 2.98 1.68 4.95 4.64 5.24 0.45", "O 91 (In3Zn, was In3) 3.15 3.32 -2.87 -2.64 -3.01 0.82", "In 6 (7 O) 3.27 209 235 233 245 0.24", "O 95 (InGaZn) 3.43 4.66 4.81 4.43 5.04 0.23", "O 73 (In3Zn) 3.46 -2.63 -3.61 -3.38 -3.85 0.14", "Ga 30 (4 O) 3.55 -24.6 17.6 17.5 18.2 0.76", "O 92 (InGaZn) 3.72 -5.14 5.29 4.88 5.53 0.90", "O 82 (In3) 3.75 5.35 5.26 4.89 5.55 0.41", "O 96 (In2GaZn) 3.80 1.82 2.42 2.23 2.54 0.60", "Zn 69 (4 O) 3.81 -12.2 10.1 10.2 10.3 0.97", "O 134 (In4) 3.94 -3.02 -3.22 -3.02 -3.36 0.51"]}, "run_times": ["r²SCAN ground state, with core levels and field gradients, in VASP, 2 runs (168 to 169 atoms): 610 to 866 s each on 16 vCPUs (AMD EPYC, Intel Xeon).", "LAK ground state, with core levels and field gradients, in VASP (169 atoms): 1,056 s on 16 vCPUs (Intel Xeon).", "HSE06 ground state, with core levels and field gradients, in VASP (169 atoms): 4,367 s on 16 vCPUs (AMD EPYC)."]}